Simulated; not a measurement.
{"formula": "Sr2Bi2O2S3", "space_group": "C2/m", "property": "point defect", "of": {"defect": "F on S's site", "site": ["S", "4i", 0.3705, 0, 0.2865]}, "method": {"name": "r²SCAN supercell at one k-point, searched from several starting structures in PBEsol, relaxed in VASP, given its energies by single points in our DFT code, corrected for its size, and set against HSE06's band edges", "program": "VASP 6.6.1 for the supercells' structures, with our DFT code for their energies, our DFT code for the band edges and the permittivity, and pydefect 0.10.1 for the correction", "known_error": "Twenty donors' levels were 0.15 eV from measured ones on average, but the seven deeper than 0.1 eV were 0.4 off and the worst 1.4; formation energies were 0.5 eV off for Schottky and Frenkel pairs, nearly all in halides, and a like calculation of neutral oxygen vacancies was 0.8 eV off. All those tests but the oxygen vacancies' had VASP's energies for the supercells, and not our DFT code's. The cells weren't relaxed again in our DFT code, which would usually change the energies only slightly. A capture's relaxation and emission peak are more sensitive to that."}, "notes": ["F₂ and O₂ are taken as no richer than at 1000 K and 1 bar, and all else is at 0 K.", "Only the nearest neighbours are listed, so longer bonds may be left out.", "The remaining notes are on the crystal's structure and ground state.", "Without spin–orbit coupling, the gap in r²SCAN of a compound of Pb, Bi or Po can be far wider than the real one, as it is in PbTe and Bi₂Te₃.", "With spin–orbit coupling a gap in r²SCAN is usually too narrow, so it needn't be nearer the real one than the gap without."], "values": {"host_band_gap_eV": 2.08, "stable_charges": [1, -1], "further_charges_may_be_stable": true, "transition_levels": [{"charges": "+1/-1", "above_valence_band_eV": 1.4, "below_conduction_band_eV": 0.68}], "formation_energy_with_fermi_level_at_valence_band_top_eV": {"+1": 0.18, "0": 1.67, "-1": 2.97}, "formation_energy_with_fermi_level_in_mid_gap_eV": 1.22, "growth_for_these_energies": {"favours_the_defect": "most", "chemical_potentials_from_elements_at_0_K_eV": {"F": -4.28, "S": -0.77}, "in_equilibrium_with": ["elemental Bi", "solid SrS from the Materials Project", "solid SrSO₄ from the Materials Project", "solid SrF₂ from the Materials Project"]}, "capture_of_a_carrier": {"charge_before": -1, "captures": "hole", "zero_phonon_line_eV": 1.3, "relaxation_energy_eV": 0.7, "mean_phonon_energy_meV": 22, "huang_rhys_factor": 31.1, "classical_barrier_to_nonradiative_capture_eV": 0.13, "emission_peak_if_radiative_eV": 0.6, "emission_width_at_300_K_eV": 0.46}}, "structure": {"cell": {"a": 13.143, "b": 3.981, "c": 9.514, "beta": 124.19}, "sites": [["Sr", "4i", 0.0981, 0, 0.3913], ["Bi", "4i", 0.3079, 0, 0.8642], ["O", "4i", 0.313, 0, 0.6509], ["S", "2a", 0, 0, 0], ["S", "4i", 0.3705, 0, 0.2865]], "relaxed_in": "r²SCAN", "starting_structure": "a calculated one, made by putting other elements into a structure from the Materials Project or the Crystallography Open Database and relaxing it with the learned potential PET-OMat"}, "ground_state": {"method": "r²SCAN", "program": "our DFT code", "energy_above_hull_meV_per_atom": 0, "magnetic_order": "none"}, "notes_on_the_results": {"notes": ["Charges from +1 to −3 were calculated, in a supercell of 54 atoms whose images lie 10.0 Å apart. There, at one mean-value k-point, away from Γ, VASP relaxed 20 defect structures with PBEsol, and then, with r²SCAN, the best at each charge that the defect held. A relaxation stops, often at its first step in the second functional, once it is predicted to gain under 4 meV more in the first or 8 meV in the second, and that gain is counted. One that runs out of steps may have up to 50 meV left. The size correction (after Kumagai and Oba) uses a static permittivity of 12 to 109 by axis. Of two sites it is on the one that is lowest at a charge of +1, by 0.13 eV in PBEsol. Its other charges were started only there, and on another site its levels may differ.", "Aligned by the mean electrostatic potential, HSE06's valence-band top lies 0.25 eV below r²SCAN's, and its conduction-band bottom 0.04 eV above r²SCAN's, whose gap is 1.78 eV with the supercell's settings. These values leave out spin–orbit coupling, which narrows the ground state's gap by 0.47 eV. Unless it is said below, a deep level stays put while those edges move, so its depth changes by that edge's shift.", "The formation energies and levels are from single points in our DFT code with r²SCAN, at the same k-point, on the structures that VASP relaxed: the perfect cell's and the defect's at charges of +1, 0 and −1, and also as the trapped electron distorts it. The elements' energies are our DFT code's too, as the chemical potentials are. The structures, the spins, the orbitals that decide which states count and the relaxation that follows a capture are VASP's. So are r²SCAN's own gap and band edges above.", "The level (+1/−1) takes more than one electron at once, but there the charge 0 lies 0.10 eV higher, so near that a negative U isn't shown.", "At a charge of +1, it has 1 Bi at 2.46 Å, 2 Sr at 2.54 Å and 1 O at 2.91 Å, where S had 2 Bi at 2.78 Å and 4 Sr at 3.25 to 3.48 Å (of which 2 Sr are now 3.94 to 4.02 Å away and 1 Bi is now 3.91 Å away), and lies 1.2 Å off the site. At a charge of −1, it has 2 Sr at 2.41 to 2.47 Å and 1 Bi at 2.52 Å, where S had 2 Bi at 2.78 Å and 4 Sr at 3.25 to 3.48 Å (of which 2 Sr are now 3.97 to 4.00 Å away and 1 Bi is now 3.92 Å away), and lies 1.4 Å off the site.", "At a charge of −1 the defect can capture a hole from the valence-band top, which frees 1.30 eV. The atoms then move, by 7.3 amu^½ Å in mass-weighted distance, and give 0.70 eV to phonons, so the emission peaks at 0.60 eV. Of that relaxation, 0.19 eV is the correction for the cell's size, mostly for the ions' polarisation beyond it. The motion and its forces are only those within the cell. By the forces that set off that motion, the phonons' mean energy is 22 meV, and so the Huang–Rhys factor is 31. That makes the band 0.29 eV wide at half its height in the cold, and 0.46 eV at 300 K. The two states' parabolas cross 0.13 eV up, which is the classical barrier to capture without light. Any error in HSE06's gap passes into these energies. This capture is at the level (0/−1), 1.30 eV above the valence-band top and 0.78 eV below the conduction-band bottom. That isn't among the levels above, since the state at a charge of 0 misses being stable by 0.10 eV where it comes nearest. In that state, with one unpaired electron and 54% of the atoms' spin on one Bi, it has 2 Sr at 2.49 to 2.53 Å, 1 Bi at 2.50 Å and 1 O at 2.94 Å, where S had 2 Bi at 2.78 Å and 4 Sr at 3.25 to 3.48 Å (of which 2 Sr are now 3.97 to 4.01 Å away and 1 Bi is now 3.84 Å away), and lies 1.3 Å off the site. Stiff modes rule the phonons' mean energy, so the Huang–Rhys factor is a lower bound. In our tests in GaN, this method's emission peaks were 0.15 to 0.9 eV too low."]}, "run_times": {"this_property": ["Our DFT code, r²SCAN single point, 6 runs: from 7 s (9 atoms, 48 k-points) to 69 s (54 atoms, 1 k-point, spin-polarised) on 4 vCPUs, summing to 3.4 min.", "Our DFT code, HSE06 single point with band energies (9 atoms, 54 k-points, bands at 4 k-points): 1.7 min on 16 vCPUs (Intel Xeon).", "Our DFT code, r²SCAN single point with band energies (9 atoms, 108 k-points, bands at 4 k-points): 9 s on 4 vCPUs (Intel Xeon 6975P-C).", "Our DFT code, r²SCAN DFPT Γ-point phonons, permittivity and Born charges with their ground state (9 atoms, 81 k-points, further k-points of its own for the field's response): 54 s on 16 vCPUs (AMD EPYC).", "Our DFT code, r²SCAN DFPT Γ-point phonons with their ground state (9 atoms, 300 k-points): 41 s on 16 vCPUs (AMD EPYC).", "pydefect, finite-size charge corrections, 26 runs: 2 to 4 s each on 4 vCPUs, summing to 55 s.", "Our DFT code, r²SCAN single point with band energies (9 atoms, 108 k-points, bands at 16 k-points): 11 s on 4 vCPUs (Intel Xeon).", "Its runs, timed or not, include those on the perfect crystal, and any on an element, but not those behind its hull of competing phases."]}}